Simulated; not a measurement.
{"formula": "Sr2MnNbO6", "space_group": "I4/m", "property": "magnetic ordering temperature, exchange couplings and magnons", "method": {"name": "r²SCAN+U (U = 1.7 eV on Mn) fit to collinear orders' energies, with a classical Monte Carlo", "program": "The DFT code and UppASD 6.0.2", "known_error": "On oxides and fluorides with a U it was mostly too low, and came within a quarter of the measured ordering temperature for 7 of 9 in our first test but only 1 of 11 in a second, where it gave 0.1 to 2 times the measured one, and it was far too high for a ferromagnetic iodide."}, "notes": ["These values belong to the calculated collinear order, which may well not be the real one, and another order would have others.", "The couplings are from the energies of collinear orders, with the relaxed crystal held. 12 runs were made, in cells of up to 80 atoms. The k-meshes have 18 to 36 points.", "The model leaves out anisotropy, which can hold a collinear order against a small gain.", "The Curie–Weiss temperature is much rougher than an ordering temperature, and can have the wrong sign where couplings compete.", "A coupling's neighbours are the number of such pairs that an atom of its first site has, on average.", "With the same couplings, quantum spins S would have mean-field and Curie–Weiss temperatures (S + 1)/S times as large as these classical ones.", "With a U the couplings and magnons may still be too strong. Classical spins order too low, which can hide that in the temperature.", "The remaining notes are on the crystal's structure and ground state.", "In our tests on oxides, the gap in r²SCAN with a U missed measured ones by 0.5 eV on average, and was about as often too wide as too narrow.", "r²SCAN+U can choose the wrong magnetic order, or give one to a crystal that really has none.", "With a U, an order of the d orbitals can distort a crystal far more than it really does."], "caution": "Some of these results are doubtful; see the notes after them.", "structure": {"cell": {"a": 5.46, "c": 8.385}, "sites": [["Sr", "4d", 0, 0.5, 0.25], ["Mn", "2a", 0, 0, 0], ["Nb", "2b", 0, 0, 0.5], ["O", "4e", 0, 0, 0.2651], ["O", "8h", 0.2053, 0.2864, 0]], "relaxed_in": "r²SCAN+U (U = 1.7 eV on Mn)", "starting_structure": "a calculated one from the Alexandria database"}, "values": {"neel_temperature_K": null, "mean_field_temperature_K": null, "curie_weiss_temperature_K": -41, "model_keeps_the_order": false, "magnon_bandwidth_meV": null, "mean_spins_with_what_they_induce_μB": {"Mn": 4.0}, "chief_couplings": [{"pair": "Mn–Mn", "distance_Å": 5.46, "neighbours": 4, "spins": "opposed", "J_meV": -1.23}, {"pair": "Mn–Mn", "distance_Å": 5.7, "neighbours": 8, "spins": "half opposed", "J_meV": -0.58}, {"pair": "Mn–Mn", "distance_Å": 7.72, "neighbours": 4, "spins": "parallel", "J_meV": 0.83}, {"pair": "Mn–Mn", "distance_Å": 8.38, "neighbours": 2, "spins": "parallel", "J_meV": -2.26}]}, "ground_state": {"method": "r²SCAN+U", "program": "dft", "energy_above_hull_meV_per_atom": 0, "magnetic_order": "antiferromagnetic"}, "notes_on_the_results": {"notes": ["They are fitted to E = −Σ J e·e over pairs of unit vectors, so a positive J favours parallel spins. There are 4 couplings, out to 8.4 Å, which take in those of longer bonds. The fit misses the energies by 0.08 meV per spin, where those energies span 12 meV per spin. One of the orders lies 4.5 meV per spin below the calculated order.", "All of one atom's couplings add up to: Mn +3.73 meV. In such a sum each counts as positive where it favours this order. In the model, parallel spins lie 7.2 meV per spin above this order, with the structure held.", "Cooled in UppASD, the model ends in a spiral or canted state, 4.5 meV per spin below this order. That gain is 70.8% of the cooled state's energy. In that state the Mn–Mn pairs at 5.70 Å that are opposed in this order have a mean cosine of 0.00, and the Mn–Mn pairs at 8.38 Å that are parallel in this order have a mean cosine of −1.00.", "In a classical Monte Carlo (UppASD) the cooled state orders at 38 K, against 49 K in mean field. Since that state isn't the collinear order that was calculated, neither of its temperatures is given as a value.", "The remaining notes are on the crystal's structure and ground state.", "The crystal's relaxation began in space group P2_1/c with 20 atoms in the primitive cell, and ended within 0.03 Å of the higher symmetry of space group I4/m.", "In rougher runs, whose k-points may differ, another magnetic order lies only 0.9 meV per Mn below the one that is given, and has a gap in r²SCAN+U that is about 0.4 eV narrower."]}, "run_times": {"this_property": ["r²SCAN+U single point, 12 runs (spin-polarised): from 17 s (40 atoms, 36 k-points) to 2.9 min (80 atoms, 3×3×3 k-mesh) on 16 vCPUs, summing to 19 min.", "UppASD, classical Heisenberg Monte Carlo temperature scan with the model's ground state (4 spins and 36 couplings per cell, supercells of some thousands of spins): 18 s on 16 vCPUs (AMD EPYC).", "Together these used 5.2 vCPU-hours."]}}